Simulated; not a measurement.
{"formula": "Sr2TiO(AsO4)2", "space_group": "Cc", "property": "band gap under pressure", "method": {"name": "r²SCAN, from cells of slightly less and more volume with the shape and atoms relaxed, at 0 K", "program": "dft", "known_error": "In our tests of r²SCAN on nine mostly stiff crystals without moments, the gap's dE/d ln V was on average 1.0 eV from the measured one and its dE/dP 7 meV per GPa, though a soft crystal's error per GPa can be many times that."}, "notes": ["The remaining notes are on the crystal's structure and ground state.", "In a wide-gap oxide of Ti, V, Nb, Ta, Mo or W, the gap in r²SCAN is typically 0 to 15% below the measured edge of absorption, by our tests."], "caution": "Some of these results are doubtful; see the notes after them.", "structure": {"cell": {"a": 7.547, "b": 16.339, "c": 6.905, "beta": 120.26}, "sites": [["Sr", "4a", 0, 0.0478, 0], ["Sr", "4a", 0.0022, 0.3757, 0.5009], ["Ti", "4a", 0.2312, 0.2466, 0.232], ["As", "4a", 0.0016, 0.1611, 0.5021], ["As", "4a", 0.0012, 0.4241, 0.0013], ["O", "4a", 0.004, 0.211, 0.0076], ["O", "4a", 0.1171, 0.1016, 0.7302], ["O", "4a", 0.1387, 0.3621, 0.2304], ["O", "4a", 0.1701, 0.2253, 0.4808], ["O", "4a", 0.1723, 0.4813, 0.9796], ["O", "4a", 0.3305, 0.0198, 0.5262], ["O", "4a", 0.3347, 0.2732, 0.02], ["O", "4a", 0.3663, 0.1369, 0.2704], ["O", "4a", 0.3856, 0.3991, 0.7755]], "relaxed_in": "r²SCAN", "starting_structure": "a guess, made by putting other elements into another crystal's structure, and relaxing or resizing it with learned potentials"}, "values": {"gap_slope_with_pressure_meV_per_GPa": null, "gap_slope_with_log_volume_eV": null, "least_direct_gap_slope_with_log_volume_eV": null, "hydrostatic_bulk_modulus_GPa": 92.8}, "ground_state": {"method": "r²SCAN", "program": "dft", "energy_above_hull_meV_per_atom": 0, "band_gap_eV": 3.53, "magnetic_order": "none"}, "notes_on_the_results": {"notes": ["With 2% less and more volume (steps of 0.02 in ln V), and the shape and atoms relaxed, the pressure changes by +1.95 and −1.76 GPa, which is a bulk modulus of 92.8 GPa. Each 1% of volume changes a by 0.21%, b by 0.25% and c by 0.45%, and the angles too.", "The r²SCAN gap changes by −23 meV when squeezed and by +9 meV when stretched. Those make no single slope. The squeezed side alone gives a dE/d ln V of 1.15 eV and the stretched side 0.46, and neither counts as a result.", "The least direct gap changes by −36 meV when squeezed and by +16 meV when stretched. Those make no single slope. The squeezed side alone gives a dE/d ln V of 1.82 eV and the stretched side 0.81, and neither counts as a result."]}, "run_times": {"this_property": ["r²SCAN relaxation in a fixed cell, 7 runs (28 atoms, 120 k-points): from 52 s (1 step) to 2.8 min (6 steps) on 16 vCPUs (Intel Xeon), summing to 12 min.", "r²SCAN single point with band energies, 3 runs (28 atoms, 36 k-points): from 18 s (bands at 35 k-points) to 39 s (bands at 48 k-points) on 16 vCPUs (Intel Xeon), summing to 86 s.", "Together these used 3.5 vCPU-hours."]}}